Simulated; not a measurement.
{"formula": "Rb8As2Se", "space_group": "Immm", "property": "band gap", "method": {"name": "HSE06, without phonons or spin–orbit coupling, but for the values that name the coupling", "program": "dft", "known_error": "In our tests on 27 semiconductors to which it gave under 1 eV, HSE06 missed the measured gap by 0.2 eV on average."}, "notes": ["HSE06's band edges were sought on its k-mesh, at points where the ground state's bands lie at or near their edges, and where its own levels pointed to a narrower gap. So a place that symmetry doesn't fix is usually taken from those bands, and is only rough.", "Coordinates of k are in the reciprocal axes of the conventional cell."], "values": {"band_gap_eV": 0.83, "gap_type": "indirect", "valence_top_at": "near k = (0.38, 0, 1)", "conduction_bottom_at": "Γ", "least_direct_gap_eV": 1.0, "least_direct_gap_at": "Γ", "band_gap_with_spin_orbit_eV": 0.81}, "structure": {"cell": {"a": 5.794, "b": 8.285, "c": 17.538}, "sites": [["Rb", "4g", 0, 0.2744, 0], ["Rb", "4i", 0, 0, 0.1836], ["Rb", "8l", 0, 0.2358, 0.3497], ["As", "4j", 0.5, 0, 0.3201], ["Se", "2b", 0, 0.5, 0.5]], "relaxed_in": "r²SCAN+rVV10", "starting_structure": "a calculated one from the Alexandria database"}, "ground_state": {"method": "r²SCAN+rVV10", "program": "dft", "energy_above_hull_meV_per_atom": 10, "band_gap_eV": 0.58, "magnetic_order": "none"}, "notes_on_the_results": {"notes": ["The gap with spin–orbit coupling is HSE06's, less the 0.02 eV that the coupling takes from the gap in r²SCAN on this structure."]}, "run_times": {"this_property": ["HSE06 single point with band energies (11 atoms, 48 k-points, bands at 3 k-points): 39 s on 32 vCPUs (Intel Xeon).", "r²SCAN single point, 2 runs (11 atoms): 12 s (24 k-points) and 31 s (120 k-points) on 4 vCPUs (Intel Xeon).", "r²SCAN single point with band energies (11 atoms, 72 k-points, bands at 79 k-points): 11 s on 16 vCPUs (AMD EPYC).", "r²SCAN single point with band energies (11 atoms, 72 k-points, bands at 11 k-points): 18 s on 4 vCPUs (Intel Xeon).", "r²SCAN+SOC single point with band energies (11 atoms, 48 k-points, with a search for the band edges over many further k-points): 19 s on 16 vCPUs (AMD EPYC).", "Together these used 33 vCPU-minutes.", "Of these, the runs added for a study of the band edges with spin–orbit coupling (methods run: r²SCAN, r²SCAN+SOC) used 12 vCPU-minutes.", "A calculation may also rest on runs that weren't added for it."]}}